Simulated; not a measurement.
{"series": "Core levels after adsorption of the methylaluminium chlorides on α-quartz SiO₂(10-10) with 7.6 vicinal silanols per nm²", "what_changes": "the number of Cl", "about": "These values are gathered from the members' own records, and the series may have further members that aren't given here. A pair of members is compared in the methods that have both. The methods disagree on it if two put it in opposite orders, each by more than any stated margin, and it's otherwise too close to tell if one is within that margin. Signs are counted likewise. A percentage is null where the mean size is within the margin. Agreement between methods doesn't show that they're right.", "quantities": [{"quantity": "Al 2p3/2 binding energy from the clean face's vacuum level, in eV", "methods_and_checks": ["Plane-wave PAW DFT in VASP 6.6.1, as the difference of total energies with and without a core hole, corrected on a surface for the hole's periodic images. Each functional takes the same structure, which r²SCAN+rVV10 in our DFT code relaxed, mostly from a learned potential's proposal. Each element's binding energies are tied to one measured line, so the functionals' agreement on their size shows little, and it's their changes between members that test them. The runs have a frozen core, and on our test molecules r²SCAN's 2p shifts of Al, Si, P and S were on average 6 to 7% larger than all-electron PySCF's, by up to 0.6 eV, and some metals' were off by as large a share or more. A small shift whose initial- and final-state parts nearly cancel can be off by a larger one. A member with unlike atoms of an element gives the sort that its note names. Unless the quantity names an element, that atom can be of another element from one member to the next, as the one that binds comes first. Outside metals each face has its own zero, its vacuum level, so a change of binding energy between faces includes that of their potentials, and spectra wouldn't show it as it stands. Members can differ in their site and coverage, and their own records have the known errors."], "members": [{"member": "AlMe3", "note": "2p3/2 of Al in AlMe3, bonded to 3 C, and to O of the surface; its sort is unchecked against measurements", "r²SCAN": 77.99, "HSE06": 77.93, "PBEsol": 77.9}, {"member": "AlMe2Cl", "note": "2p3/2 of Al in AlMe2Cl, bonded to 2 C and Cl, and to O of the surface; its sort is unchecked against measurements", "r²SCAN": 79.05, "HSE06": 79.0, "PBEsol": 78.91}, {"member": "AlCl3", "note": "2p3/2 of Al in AlCl3, bonded to 3 Cl, and to O of the surface; its sort is unchecked against measurements", "r²SCAN": 81.01, "HSE06": 80.98, "PBEsol": 80.74}], "agreement": {"margin": 0.1, "all methods": {"on_each_member's_sign": {"agree": 3, "disagree": 0}, "on_each_pair's_order": {"agree": 3, "disagree": 0}}, "HSE06 against r²SCAN": {"on_each_member's_sign": {"agree": 3, "disagree": 0}, "on_each_pair's_order": {"agree": 3, "disagree": 0}, "mean_difference": -0.0467, "mean_absolute_difference_as_percent_of_the_mean_size": 0.1, "mean_absolute_difference_in_changes_between_members_as_percent_of_their_mean_size": 1.0}, "PBEsol against r²SCAN": {"on_each_member's_sign": {"agree": 3, "disagree": 0}, "on_each_pair's_order": {"agree": 3, "disagree": 0}, "mean_difference": -0.167, "mean_absolute_difference_as_percent_of_the_mean_size": 0.2, "mean_absolute_difference_in_changes_between_members_as_percent_of_their_mean_size": 6.0}}}, {"quantity": "shift of the named atom's line from the free molecule's, in eV", "methods_and_checks": ["Plane-wave PAW DFT in VASP 6.6.1, as the difference of total energies with and without a core hole, corrected on a surface for the hole's periodic images. Each functional takes the same structure, which r²SCAN+rVV10 in our DFT code relaxed, mostly from a learned potential's proposal. Each element's binding energies are tied to one measured line, so the functionals' agreement on their size shows little, and it's their changes between members that test them. The runs have a frozen core, and on our test molecules r²SCAN's 2p shifts of Al, Si, P and S were on average 6 to 7% larger than all-electron PySCF's, by up to 0.6 eV, and some metals' were off by as large a share or more. A small shift whose initial- and final-state parts nearly cancel can be off by a larger one. A member with unlike atoms of an element gives the sort that its note names. Unless the quantity names an element, that atom can be of another element from one member to the next, as the one that binds comes first. Outside metals each face has its own zero, its vacuum level, so a change of binding energy between faces includes that of their potentials, and spectra wouldn't show it as it stands. Members can differ in their site and coverage, and their own records have the known errors."], "members": [{"member": "AlMe3", "note": "2p3/2 of Al in AlMe3, bonded to 3 C, and to O of the surface; counted from free AlMe3's Al bonded to 3 C; its sort is unchecked against measurements", "r²SCAN": -1.35, "HSE06": -1.37, "PBEsol": -1.42}, {"member": "AlMe2Cl", "note": "2p3/2 of Al in AlMe2Cl, bonded to 2 C and Cl, and to O of the surface; counted from free AlMe2Cl's Al bonded to 2 C and Cl; its sort is unchecked against measurements", "r²SCAN": -1.4, "HSE06": -1.43, "PBEsol": -1.45}, {"member": "AlCl3", "note": "2p3/2 of Al in AlCl3, bonded to 3 Cl, and to O of the surface; counted from free AlCl3's Al bonded to 3 Cl; its sort is unchecked against measurements", "r²SCAN": -1.63, "HSE06": -1.66, "PBEsol": -1.66}], "agreement": {"margin": 0.1, "all methods": {"on_each_member's_sign": {"agree": 3, "disagree": 0}, "on_each_pair's_order": {"agree": 2, "disagree": 0, "too_close_to_tell": 1}}, "HSE06 against r²SCAN": {"on_each_member's_sign": {"agree": 3, "disagree": 0}, "on_each_pair's_order": {"agree": 2, "disagree": 0, "too_close_to_tell": 1}, "mean_difference": -0.0267, "mean_absolute_difference_as_percent_of_the_mean_size": 1.8, "mean_absolute_difference_in_changes_between_members_as_percent_of_their_mean_size": 3.6}, "PBEsol against r²SCAN": {"on_each_member's_sign": {"agree": 3, "disagree": 0}, "on_each_pair's_order": {"agree": 2, "disagree": 0, "too_close_to_tell": 1}, "mean_difference": -0.05, "mean_absolute_difference_as_percent_of_the_mean_size": 3.4, "mean_absolute_difference_in_changes_between_members_as_percent_of_their_mean_size": 14.3}}}, {"quantity": "C 1s binding energy from the clean face's vacuum level, in eV", "methods_and_checks": ["Plane-wave PAW DFT in VASP 6.6.1, as the difference of total energies with and without a core hole, corrected on a surface for the hole's periodic images. Each functional takes the same structure, which r²SCAN+rVV10 in our DFT code relaxed, mostly from a learned potential's proposal. Each element's binding energies are tied to one measured line, so the functionals' agreement on their size shows little, and it's their changes between members that test them. The runs have a frozen core, and on our test molecules r²SCAN's 2p shifts of Al, Si, P and S were on average 6 to 7% larger than all-electron PySCF's, by up to 0.6 eV, and some metals' were off by as large a share or more. A small shift whose initial- and final-state parts nearly cancel can be off by a larger one. A member with unlike atoms of an element gives the sort that its note names. Unless the quantity names an element, that atom can be of another element from one member to the next, as the one that binds comes first. Outside metals each face has its own zero, its vacuum level, so a change of binding energy between faces includes that of their potentials, and spectra wouldn't show it as it stands. Members can differ in their site and coverage, and their own records have the known errors."], "members": [{"member": "AlMe3", "note": "1s of C in AlMe3, bonded to 3 H and Al; the mean of 1 at 288.32 and 2 at 288.75 in r²SCAN; its sort is unchecked against measurements", "r²SCAN": 288.6, "HSE06": 288.63, "PBEsol": 288.68}, {"member": "AlMe2Cl", "note": "1s of C in AlMe2Cl, bonded to 3 H and Al; the mean of 1 at 288.61 and 1 at 288.94 in r²SCAN; its sort is unchecked against measurements", "r²SCAN": 288.78, "HSE06": 288.81, "PBEsol": 288.85}], "agreement": {"margin": 0.1, "all methods": {"on_each_member's_sign": {"agree": 2, "disagree": 0}, "on_each_pair's_order": {"agree": 1, "disagree": 0}}, "HSE06 against r²SCAN": {"on_each_member's_sign": {"agree": 2, "disagree": 0}, "on_each_pair's_order": {"agree": 1, "disagree": 0}, "mean_difference": 0.03, "mean_absolute_difference_as_percent_of_the_mean_size": 0.0, "mean_absolute_difference_in_changes_between_members_as_percent_of_their_mean_size": 0.0}, "PBEsol against r²SCAN": {"on_each_member's_sign": {"agree": 2, "disagree": 0}, "on_each_pair's_order": {"agree": 1, "disagree": 0}, "mean_difference": 0.075, "mean_absolute_difference_as_percent_of_the_mean_size": 0.0, "mean_absolute_difference_in_changes_between_members_as_percent_of_their_mean_size": 5.6}}}, {"quantity": "shift from the substrate's own line, of a surface atom that the species has changed, in eV", "methods_and_checks": ["Plane-wave PAW DFT in VASP 6.6.1, as the difference of total energies with and without a core hole, corrected on a surface for the hole's periodic images. Each functional takes the same structure, which r²SCAN+rVV10 in our DFT code relaxed, mostly from a learned potential's proposal. Each element's binding energies are tied to one measured line, so the functionals' agreement on their size shows little, and it's their changes between members that test them. The runs have a frozen core, and on our test molecules r²SCAN's 2p shifts of Al, Si, P and S were on average 6 to 7% larger than all-electron PySCF's, by up to 0.6 eV, and some metals' were off by as large a share or more. A small shift whose initial- and final-state parts nearly cancel can be off by a larger one. A member with unlike atoms of an element gives the sort that its note names. Unless the quantity names an element, that atom can be of another element from one member to the next, as the one that binds comes first. Outside metals each face has its own zero, its vacuum level, so a change of binding energy between faces includes that of their potentials, and spectra wouldn't show it as it stands. Members can differ in their site and coverage, and their own records have the known errors."], "members": [{"member": "AlMe3", "note": "1s of surface O bonded to H and Si, and to Al of the species; its sort is unchecked against measurements", "r²SCAN": 0.78, "HSE06": 0.78, "PBEsol": 0.72}, {"member": "AlMe2Cl", "note": "1s of surface O bonded to H and Si, and to Al of the species; its sort is unchecked against measurements", "r²SCAN": 1.0, "HSE06": 1.01, "PBEsol": 0.94}, {"member": "AlCl3", "note": "1s of surface O bonded to H and Si, and to Al of the species; its sort is unchecked against measurements", "r²SCAN": 1.32, "HSE06": 1.34, "PBEsol": 1.26}], "agreement": {"margin": 0.1, "all methods": {"on_each_member's_sign": {"agree": 3, "disagree": 0}, "on_each_pair's_order": {"agree": 3, "disagree": 0}}, "HSE06 against r²SCAN": {"on_each_member's_sign": {"agree": 3, "disagree": 0}, "on_each_pair's_order": {"agree": 3, "disagree": 0}, "mean_difference": 0.01, "mean_absolute_difference_as_percent_of_the_mean_size": 1.0, "mean_absolute_difference_in_changes_between_members_as_percent_of_their_mean_size": 3.7}, "PBEsol against r²SCAN": {"on_each_member's_sign": {"agree": 3, "disagree": 0}, "on_each_pair's_order": {"agree": 3, "disagree": 0}, "mean_difference": -0.06, "mean_absolute_difference_as_percent_of_the_mean_size": 5.8, "mean_absolute_difference_in_changes_between_members_as_percent_of_their_mean_size": 0.0}}}, {"quantity": "Cl 2p3/2 binding energy from the clean face's vacuum level, in eV", "methods_and_checks": ["Plane-wave PAW DFT in VASP 6.6.1, as the difference of total energies with and without a core hole, corrected on a surface for the hole's periodic images. Each functional takes the same structure, which r²SCAN+rVV10 in our DFT code relaxed, mostly from a learned potential's proposal. Each element's binding energies are tied to one measured line, so the functionals' agreement on their size shows little, and it's their changes between members that test them. The runs have a frozen core, and on our test molecules r²SCAN's 2p shifts of Al, Si, P and S were on average 6 to 7% larger than all-electron PySCF's, by up to 0.6 eV, and some metals' were off by as large a share or more. A small shift whose initial- and final-state parts nearly cancel can be off by a larger one. A member with unlike atoms of an element gives the sort that its note names. Unless the quantity names an element, that atom can be of another element from one member to the next, as the one that binds comes first. Outside metals each face has its own zero, its vacuum level, so a change of binding energy between faces includes that of their potentials, and spectra wouldn't show it as it stands. Members can differ in their site and coverage, and their own records have the known errors."], "members": [{"member": "AlMe2Cl", "note": "2p3/2 of Cl in AlMe2Cl, bonded to Al; its sort is unchecked against measurements", "r²SCAN": 204.4, "HSE06": 204.37, "PBEsol": 204.4}, {"member": "AlCl3", "note": "2p3/2 of Cl in AlCl3, bonded to Al; the mean of 1 at 204.76 and 2 at 205.05 in r²SCAN; its sort is unchecked against measurements", "r²SCAN": 204.96, "HSE06": 204.95, "PBEsol": 204.96}], "agreement": {"margin": 0.1, "all methods": {"on_each_member's_sign": {"agree": 2, "disagree": 0}, "on_each_pair's_order": {"agree": 1, "disagree": 0}}, "HSE06 against r²SCAN": {"on_each_member's_sign": {"agree": 2, "disagree": 0}, "on_each_pair's_order": {"agree": 1, "disagree": 0}, "mean_difference": -0.02, "mean_absolute_difference_as_percent_of_the_mean_size": 0.0, "mean_absolute_difference_in_changes_between_members_as_percent_of_their_mean_size": 3.6}, "PBEsol against r²SCAN": {"on_each_member's_sign": {"agree": 2, "disagree": 0}, "on_each_pair's_order": {"agree": 1, "disagree": 0}, "mean_difference": 0.0, "mean_absolute_difference_as_percent_of_the_mean_size": 0.0, "mean_absolute_difference_in_changes_between_members_as_percent_of_their_mean_size": 0.0}}}]}